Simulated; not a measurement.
{"formula": "Sc3PdCu2In3", "space_group": "P-62m", "property": "optical response and colour of a metal", "method": {"name": "r²SCAN", "program": "dft", "known_error": "In our tests on 21 metals, its reflectance near 633 nm missed the measured one by 4 percentage points in the median, but by 19 to 28 in copper, TiN and AuAl₂, and in an earlier test by 38 in VN."}, "notes": ["The spectrum is that of independent particles, without local fields or spin–orbit coupling. The free electrons' damping isn't calculated, but taken as 0.1 eV. The transitions between bands are smeared by 0.1 eV, and their lifetimes, which would smooth peaks and dips, are left out.", "A reflectance is a flat surface's at normal incidence, and the colour is that of its mirror reflection in daylight. They and ε are means over polarisations. The film is free-standing and has that mean ε, and the sunlight is AM1.5G. The sphere is far smaller than the wavelength, and a value for a range is a mean over photon energy. The dip is the lowest clear local minimum from 390 to 750 nm, and its place is only rough.", "r²SCAN puts the filled d bands of Cu too high, so any transitions from them begin too low, in a true metal by some tenths of an eV.", "The lowest plasmon is taken as the first energy at which ε₁ rises through zero with an ε₂ under 2, or under 5 if that zero is sharp. The strongest peak of energy loss can lie far higher. Over 8 eV ε₁ often grazes zero, so the plasmon can be many eV wide, and another zero could have counted. Its energy hasn't been tested against measurement."], "structure": {"cell": {"a": 7.456, "c": 3.522}, "sites": [["Sc", "3f", 0.3971, 0, 0], ["Pd", "1a", 0, 0, 0], ["Cu", "2d", "1/3", "2/3", 0.5], ["In", "3g", 0.7216, 0, 0.5]], "relaxed_in": "r²SCAN", "starting_structure": "a calculated one from the Open Quantum Materials Database"}, "values": {"unscreened_plasma_energy_of_free_electrons_eV": 3.27, "least_unscreened_plasma_energy_over_polarisations_eV": 2.03, "polarisation_of_plasmon_and_onset": "along c", "lowest_plasmon_eV": 11.98, "interband_onset_eV": null, "reflectance_percent": {"450 nm": 41, "550 nm": 59, "633 nm": 53, "650 nm": 54}, "permittivity_at_633_nm": {"ε1": -1.3, "ε2": 21}, "dip_in_reflectance": {"wavelength_nm": 400, "reflectance_percent": 40}, "interband_ε2": {"0.5 eV": 30, "0.75 eV": 41, "1 eV": 27, "1.25 eV": 26, "1.5 eV": 25, "2 eV": 21, "3 eV": 11, "5 eV": 7.9}, "plasmonic_quality_−ε1/ε2_at_633_nm": 0.06, "colour_CIELAB": {"L*": 79, "a*": -5, "b*": 14, "C*": 15}, "sunlight_absorbed_by_an_opaque_piece_percent": 45, "daylight_through_a_10_nm_film_percent": 26, "width_of_hyperbolic_range_eV": 0.0, "absorption_of_a_small_sphere_in_water_um2_per_um3": {"400 to 700 nm": 17, "700 to 1350 nm": 5.1}, "mean_interband_ε2_from_800_to_2500_nm": 31}, "ground_state": {"method": "r²SCAN", "program": "dft", "energy_above_hull_meV_per_atom": 26, "magnetic_order": "none"}, "notes_on_the_results": {"notes": ["The free electrons' plasma energy is 3.27 eV (2.0 across c and 4.9 along c). The plasmon is given for light polarised along c, where the crystal conducts best. That polarisation's ε₁ first rises through zero at 0.93 eV, but with an ε₂ of 23 that is too damped to count as a plasmon. The lowest zero that is sharp, or has little loss, is the plasmon at 11.98 eV.", "Up to 8 eV, the mean ε₂ of the transitions between bands has local peaks of 41 at 0.7 eV and 15 at 3.4 eV. For light polarised along c, the ε₂ of the transitions between bands is already over 1 at 0.3 eV, the lowest energy that is looked at, so no onset is given. A clear window, in which it stays under 1 just above the plasmon, is looked for only where the plasmon lies under 5 eV.", "At 633 nm, by axis, ε is −4.5 + 27i across c and 5.1 + 11i along c. Depending on the polarisation, it reflects 61% across c and 38% along c, a contrast of 24 points by the unrounded values.", "Between 0.5 and 5 eV, a small sphere of it in water absorbs with its most prominent peak at 2.60 eV, where its cross-section for each volume is 25 μm² per μm³ and ε is −1.0 + 9.7i for the polarisation that absorbs most. By 5 eV that cross-section has risen further, to 66. The sphere's plasmon needs ε₁ near −3.5 and a small ε₂.", "From 1.14 eV to 1.77 eV, ε₁ is negative for one polarisation and positive for another, and that is the widest of several such stretches. But to count as hyperbolic it has to be larger in size than ε₂ in both, and no such range is 0.05 eV wide. Within that stretch it comes nearest at 1.40 eV, where ε is 15 + 24i across c and −12 + 20i along c."]}, "run_times": {"this_property": ["r²SCAN single point with independent-particle optics (9 atoms, 432 k-points, 136 bands, k·p interpolation between the k-points): 95 s on 4 vCPUs (AMD EPYC)."]}}